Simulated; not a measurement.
{"formula": "CdGa4P4S", "space_group": "R3m", "property": "point defect", "of": {"defect": "Ga vacancy", "site": ["Ga", "3a", 0, 0, 0.5947]}, "method": {"name": "HSE06 supercell at one k-point, with the atoms held where r²SCAN left them after a search in PBEsol, and corrected for its size", "program": "VASP 6.6.1, with our DFT code for the band gap and the permittivities, and pydefect 0.10.1 for the correction", "known_error": "This sort of defect wasn't checked systematically, but donors' levels deeper than 0.1 eV were 0.3 eV from measured ones on average, and anion vacancies' 0.5 eV; it binds localised holes less deeply than our study in r²SCAN, by up to 2 eV in the widest gaps."}, "notes": ["VASP then ran HSE06 on six of the defect's structures and on the perfect cell, with the atoms held. Those are the states that were stable in r²SCAN or might become so, and the hybrid hasn't tested any other charge. The valence-band top is the perfect cell's highest level, moved by r²SCAN's step from its k-point to the true top, and the gap of 2.4 eV is HSE06's by our DFT code.", "At a charge of −1 or above, the vacancy's holes can bond the anions around it in many ways. So further starting structures brought those anions together, or moved one towards the empty site. The most promising new structures, if any, were also relaxed in r²SCAN, and count where it finds them clearly lower. A still lower one isn't ruled out.", "The remaining notes are on the crystal's structure and ground state.", "The gap in r²SCAN is typically 20 to 30% too narrow, by our tests."], "caution": "Some of these results are doubtful; see the notes after them.", "structure": {"cell": {"a": 3.885, "c": 48.454}, "sites": [["Cd", "3a", 0, 0, 0], ["Ga", "3a", 0, 0, 0.1969], ["Ga", "3a", 0, 0, 0.4007], ["Ga", "3a", 0, 0, 0.5947], ["Ga", "3a", 0, 0, 0.7988], ["P", "3a", 0, 0, 0.0516], ["P", "3a", 0, 0, 0.2459], ["P", "3a", 0, 0, 0.4497], ["P", "3a", 0, 0, 0.8478], ["S", "3a", 0, 0, 0.6421]], "relaxed_in": "r²SCAN", "starting_structure": "a calculated one, made by putting other elements into a structure from the Materials Project or the Crystallography Open Database and relaxing it with the learned potential PET-OMat"}, "values": {"host_band_gap_eV": 2.36, "stable_charges": [1, 0, -2, -3], "further_charges_may_be_stable": true, "transition_levels": [{"charges": "+1/0", "above_valence_band_eV": 0.59, "below_conduction_band_eV": 1.77}, {"charges": "0/-2", "above_valence_band_eV": 0.77, "below_conduction_band_eV": 1.59}, {"charges": "-2/-3", "above_valence_band_eV": 1.25, "below_conduction_band_eV": 1.11}]}, "ground_state": {"method": "r²SCAN", "program": "our DFT code", "energy_above_hull_meV_per_atom": 21, "magnetic_order": "none"}, "notes_on_the_results": {"notes": ["Charges from +1 to −3 were calculated, in a supercell of 70 atoms whose images lie 10.3 Å apart. There, at one mean-value k-point, away from Γ, VASP relaxed 30 defect structures with PBEsol, and then, with r²SCAN, the best at each charge that the defect held. A relaxation stops, often at its first step in the second functional, once it is predicted to gain under 4 meV more in the first or 8 meV in the second, and that gain is counted. One that runs out of steps may have up to 50 meV left. The size correction (after Kumagai and Oba) uses a static permittivity of 11.1 to 11.2 by axis. Of three sites it is on the one that is lowest at a charge of −3, by 0.39 and 1.31 eV in PBEsol. Its other charges were started only there, and on another site its levels may differ. Of the four sites that Ga has, only three were calculated.", "A hybrid can put a charge's structures and spins in another order than r²SCAN does, and tends to favour bonds between anions. So any other one that r²SCAN had relaxed was to be repeated too, if by r²SCAN's differences of energy it would come within 0.2 eV of being stable in HSE06, or within 0.8 eV where it has more such bonds than r²SCAN's choice. That added three runs, at a charge of 0 and −1, but none of them changes the stable states.", "As the Fermi level rises through the gap, the defect's charge goes from +1 to 0, then −2, then −3. (+1/0) lies 0.59 eV above the valence-band top and 1.77 eV below the conduction-band bottom. (0/−2) lies 0.77 eV above the valence-band top and 1.59 eV below the conduction-band bottom. It takes more than one electron at once, but there the charge −1 lies 0.10 eV higher, so near that a negative U isn't shown. (−2/−3) lies 1.25 eV above the valence-band top and 1.11 eV below the conduction-band bottom.", "At a charge of −3, its nearest S (at first 2.30 Å away) moves about 0.1 Å inwards, and its 3 nearest P (at first 2.36 Å away) move about 0.15 Å inwards. At a charge of −2, with one unpaired electron and 58% of the atoms' spin on two P, its nearest S (at first 2.30 Å away) moves about 0.15 Å inwards, and its 3 nearest P (at first 2.36 Å away) move about 0.15 Å inwards. At a charge of 0, with one unpaired electron and 57% of the atoms' spin on one P, one S atom nearby moves 2.3 Å, into the empty site, and then has 2 P at 2.18 Å. At a charge of +1, one P atom nearby moves 2.4 Å, into the empty site, and then has 1 S at 2.14 Å and 2 P at 2.27 Å.", "No charge more positive than +1 was calculated, though one was stable low in the gap for most such vacancies that we took further, so a level may be missing. At a charge of +1 it has in effect become P on Ga's site beside a vacancy of P. No barrier to that change was calculated, so a plain vacancy may persist, with other levels. Only the nearest neighbours are listed, so longer bonds may be left out.", "Separate calculations, on this crystal or similar ones, suggest that, at a charge of −3, the vacancy may have a lower structure than this search found, in which an atom of another element has left its own site for the empty one. So the values that this is estimated to change most aren't given, and others may be off by some tenths of an eV. The other values and notes are for the structures that were found, which may persist behind a barrier that wasn't calculated."]}, "run_times": {"this_property": ["Our DFT code, r²SCAN single point (10 atoms, 49 k-points): 6 s on 4 vCPUs (Intel Xeon Platinum 8375C).", "Our DFT code, HSE06 single point with band energies (10 atoms, 49 k-points, bands at 1 k-point): 39 s on 16 vCPUs (AMD EPYC).", "Our DFT code, r²SCAN single point with band energies (10 atoms, 121 k-points, bands at 4 k-points): 23 s on 4 vCPUs (Intel Xeon Platinum 8259CL).", "Our DFT code, r²SCAN DFPT Γ-point phonons, permittivity and Born charges with their ground state (10 atoms, 100 k-points, 675-point k-mesh for the density and further k-points of its own for the field's response): 76 s on 16 vCPUs (Intel Xeon).", "pydefect, finite-size charge corrections, 47 runs: 2 to 4 s each on 4 vCPUs, summing to 2.0 min.", "Its runs, timed or not, include those on the perfect crystal, and the semilocal search for the defect's structures."]}}